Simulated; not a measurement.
{"formula": "ZrPt5Ga", "space_group": "P4/mmm", "property": "electric field gradients and quadrupole couplings", "method": {"name": "r²SCAN", "program": "dft", "known_error": "These runs use's own PAW data, which differ from the ground state's."}, "notes": ["The gradients are for atoms at rest. Vzz is the tensor's principal value of largest size. A coupling is the size of eQVzz/h, for the isotope's tabulated quadrupole moment Q (Stone, IAEA, INDC(NDS)-0833, 2021). A site's number counts its element's sites in the structure's order.", "Spin–orbit coupling is left out, which can move the gradients at and beside Pt. In our tests it moved some heavy elements' by next to nothing, and Bi's in Bi₂Se₃ by over half."], "caution": "Some of these results are doubtful; see the notes after them.", "structure": {"cell": {"a": 4.005, "c": 7.139}, "sites": [["Zr", "1a", 0, 0, 0], ["Pt", "1c", 0.5, 0.5, 0], ["Pt", "4i", 0, 0.5, 0.2808], ["Ga", "1d", 0.5, 0.5, 0.5]], "relaxed_in": "r²SCAN", "starting_structure": "a calculated one from the Alexandria database"}, "values": {"sites": {"Zr": {"Vzz_1e21_V_per_m2": -2.36, "asymmetry": 0.0, "isotope": "91Zr", "quadrupole_coupling_size_MHz": 10.0, "highest_NQR_line_MHz": 3.01}, "Pt1": {"Vzz_1e21_V_per_m2": -16.4, "asymmetry": 0.0, "Vzz_axis": "along c"}, "Pt2": {"Vzz_1e21_V_per_m2": -8.92, "asymmetry": 0.22, "Vzz_axis": "at right angles to c"}, "Ga": {"Vzz_1e21_V_per_m2": 0.63, "asymmetry": 0.0, "isotope": "69Ga", "quadrupole_coupling_size_MHz": 2.59, "highest_NQR_line_MHz": 1.3}}}, "ground_state": {"method": "r²SCAN", "program": "dft", "energy_above_hull_meV_per_atom": 0, "magnetic_order": "none"}, "notes_on_the_results": {"notes": ["By Löwdin's projections in the DFT code, Pt1's d orbitals hold 9.01 electrons, and dxy + dx²−y² − (dxz + dyz)/2 − dz² is −0.01, with z along the axis of Vzz; Pt2's d orbitals hold 9.00 electrons, and dxy + dx²−y² − (dxz + dyz)/2 − dz² is +0.07, with z along the axis of Vzz. These counts move charge from anions to cations, so they compare only between sites with like neighbours, and to about 0.03 electron. A positive imbalance makes Vzz more positive, but uneven p orbitals, which aren't counted, often outweigh it.", "The gradient at Pt1 and Pt2 is what is left of large parts that cancel.", "At Zr and Ga, a coarser mesh of k-points may change the gradient by up to a quarter, or by 0.04 × 10²¹ V/m² where it is small.", "We haven't compared a gradient at Pt1 and Pt2 with measurement, so the known error doesn't cover it."]}, "run_times": {"this_property": ["r²SCAN single point with electric field gradients (7 atoms, 3,200 k-points): 79 s on 4 vCPUs (Intel Xeon).", "r²SCAN single point with electric field gradients on a coarser k-mesh as a check (7 atoms, 1,536 k-points): 78 s on 4 vCPUs (Intel Xeon).", "r²SCAN single point (7 atoms, 720 k-points): 19 s on 4 vCPUs (AMD EPYC).", "Together these used 12 vCPU-minutes."]}}